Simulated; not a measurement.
{"formula": "Na2Hg(CO3)2", "space_group": "R-3", "property": "band gap", "method": {"name": "HSE06, without phonons or spin–orbit coupling, but for the values that name the coupling", "program": "dft", "known_error": "In our tests on 150 semiconductors to which it gave 1 to 4 eV, HSE06 missed the measured gap by 0.3 eV on average, and was up to about 1 eV too narrow in ionic ones."}, "notes": ["The change that spin–orbit coupling makes to the gap is from HSE06 made self-consistent with it.", "Coordinates of k are in the reciprocal axes of the conventional cell."], "structure": {"cell": {"a": 5.052, "c": 17.712}, "sites": [["Na", "6c", 0, 0, 0.1851], ["Hg", "3a", 0, 0, 0], ["C", "6c", 0, 0, 0.4177], ["O", "18f", 0.0284, 0.2682, 0.5809]], "relaxed_in": "r²SCAN", "starting_structure": "a calculated one, made by putting other elements into a structure from the Materials Project or the Crystallography Open Database and relaxing it with the learned potential PET-OMat"}, "values": {"band_gap_eV": 3.39, "gap_type": "indirect", "valence_top_at": "zone-boundary point k = (0, 0.5, 1)", "conduction_bottom_at": "Γ", "least_direct_gap_eV": 3.98, "least_direct_gap_at": "Γ", "band_gap_with_spin_orbit_eV": 3.37, "least_direct_gap_with_spin_orbit_eV": 3.9}, "ground_state": {"method": "r²SCAN", "program": "dft", "energy_above_hull_meV_per_atom": 15, "band_gap_eV": 2.18, "band_gap_with_spin_orbit_eV": 2.17, "magnetic_order": "none"}, "notes_on_the_results": {"notes": ["The remaining notes are on the crystal's structure and ground state.", "The crystal lies 15 meV per atom above another structure of this formula, one built by analogy with a form of Na₂CuC₂O₆, in space group P2_1/c."]}, "run_times": {"this_property": ["HSE06 single point with band energies (11 atoms, 81 k-points, bands at 3 k-points): 16 s on 16 vCPUs (AMD EPYC).", "HSE06 single point (11 atoms, 32 k-points): 7 s on 16 vCPUs (AMD EPYC).", "HSE06+SOC single point (11 atoms, 32 k-points): 17 s on 16 vCPUs (AMD EPYC).", "Together these used 11 vCPU-minutes."]}}